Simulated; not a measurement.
{"formula": "Y2FeIr4B4", "space_group": "Fmmm", "property": "Bader charges", "method": {"name": "r²SCAN, with Bader's analysis of the density", "program": "our DFT code", "known_error": "In our tests on over 100 crystals, our DFT code's and VASP's mean charges of an element differed by 0.01 e in the median, and by about 0.3 e at most, in perchlorates, where our DFT code's match a calculation with all the electrons."}, "notes": ["Sites are numbered by element in the order of the structure's list, and are given only where an element's atoms differ by 0.05 e or more.", "A Bader charge is not an oxidation state: in a salt it's usually smaller, and in an alloy it also counts how the atoms share the space.", "Our own script averages the atoms' charges, and gives any maximum of the density on a bond between two like atoms of a non-metal or metalloid to those atoms.", "Electrons between the atoms, as in an electride, count as an atom's unless the density has a maximum there.", "The values leave out spin–orbit coupling.", "The remaining notes are on the crystal's structure and ground state.", "r²SCAN puts the magnetic metals Cr, Fe and Co too low in energy beside many of their compounds, so one that has been made can seem unstable, most of all where that element is among its competing phases."], "structure": {"cell": {"a": 5.441, "b": 9.385, "c": 11.331}, "sites": [["Y", "8i", 0, 0, 0.3627], ["Fe", "4a", 0, 0, 0], ["Ir", "8e", 0.25, 0.25, 0], ["Ir", "8f", 0.25, 0.25, 0.25], ["B", "16m", 0, 0.1478, 0.1298]], "relaxed_in": "r²SCAN", "starting_structure": "a calculated one from the Open Quantum Materials Database"}, "values": {"mean_charges_e": {"Y": 1.8, "Fe": -0.03, "Ir": -0.79, "B": -0.1}, "charges_of_unlike_sites_e": {"Ir1": -0.69, "Ir2": -0.88}, "mean_basin_volumes_Å3": {"Y": 13.8, "Fe": 11.9, "Ir": 18.0, "B": 8.3}}, "ground_state": {"method": "r²SCAN", "program": "our DFT code", "energy_above_hull_meV_per_atom": 54, "magnetic_order": "none"}, "run_times": {"this_property": ["Our DFT code, r²SCAN single point with Bader charges (11 atoms, 9×9×9 k-mesh): 15 s on 16 vCPUs (AMD EPYC)."]}}